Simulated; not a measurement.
{"formula": "LiBaIn", "space_group": "I4/mmm", "property": "relaxed structure and formation energy", "method": {"name": "r²SCAN", "program": "dft", "known_error": "On alloys and other crystals with few anions or none in our tests, it missed measured formation enthalpies by 0.05 eV per atom and volumes by 1.5% on average. Its competing phases and elements may have used any of our builds. Put on one zero, their energies agreed within 0.13 meV per atom in nine of ten, but about one magnetic run in fifty ended in another state."}, "notes": ["A learned potential took the relaxation's first steps, and DFT finished it. No distortion of lower symmetry was looked for, except any that an order of spins or orbitals brings, so the crystal may be unstable against one.", "The hull is built from a list of measured and predicted phases of these elements, in the same method. Most of those were relaxed by a learned potential and then loosely by DFT, which in a few left the potential's cell as it was.", "The states at the Fermi level are averaged over about 0.1 eV.", "The formation energy is relative to bcc Li, bcc Ba and tetragonal In."], "values": {"formation_energy_eV_per_atom": -0.428, "energy_above_hull_meV_per_atom": 0, "cohesive_energy_eV_per_atom": 2.43, "band_gap_eV": 0.0, "states_at_fermi_level_per_eV_per_atom": 0.5, "unenhanced_sommerfeld_coefficient_mJ_per_K2_per_mol_of_atoms": 1.18, "density_g_per_cm3": 4.27, "volume_Å3_per_atom": 33.6, "magnetic_order": "none", "dimensions_of_bonding": 3, "is_polar": false, "nearest_neighbours_Å": {"In–In": 2.93, "Li–In": 2.94, "Ba–In": 3.66}, "neighbours": {"Li": "4 In at 2.94 Å, 4 Li at 3.60 Å and 4 Ba at 3.68 Å", "Ba": "5 In (1 at 3.66 and 4 at 3.79 Å), 4 Li at 3.68 Å and 4 Ba at 4.36 Å", "In": "1 In at 2.93 Å, 4 Li at 2.94 Å and 5 Ba (1 at 3.66 and 4 at 3.79 Å)"}, "lowest_mixture_of_other_formulas": [{"formula": "BaIn", "space_group": "Cmcm", "share_of_atoms": 0.413, "formation_energy_eV_per_atom": -0.579, "structure_is_from": "the Materials Project"}, {"formula": "Li13In3", "space_group": "Fd-3m", "share_of_atoms": 0.41, "formation_energy_eV_per_atom": -0.245, "structure_is_from": "the Materials Project"}, {"formula": "Ba28In11", "space_group": "Imm2", "share_of_atoms": 0.176, "formation_energy_eV_per_atom": -0.395, "structure_is_by_analogy": true}], "energy_above_that_mixture_meV_per_atom": -18}, "structure": {"cell": {"a": 5.085, "c": 15.594}, "sites": [["Li", "4c", 0, 0.5, 0], ["Ba", "4e", 0, 0, 0.171], ["In", "4e", 0, 0, 0.4059]], "relaxed_in": "r²SCAN", "before_relaxation": {"source": "a guess, made by putting other elements into another crystal's structure, and relaxing or resizing it with learned potentials", "space_group": "I4/mmm", "cell": {"a": 5.051, "c": 15.574}, "sites": [["Li", "4c", 0, 0.5, 0], ["Ba", "4e", 0, 0, 0.1693], ["In", "4e", 0, 0, 0.4058]]}}, "notes_on_the_results": {"notes": ["Learned potentials relaxed some other structures of this formula and put them higher, and DFT didn't calculate them, so one may still be lower. The nearest is in space group Imma, and is estimated to lie about 55 meV per atom higher.", "The relaxed crystal is itself among the listed phases, one built by analogy with a form of LiBaGa.", "No lower state came from starting with parallel or opposed spins."]}, "run_times": {"relaxation_and_ground_state": ["The learned potential PET-MAD, first guess at the structure, which DFT may not use (6 atoms): 12 s on 4 vCPUs (AMD EPYC).", "r²SCAN single point, 10 runs: from 7 s (6 atoms, 200 k-points, light settings) to 30 s (12 atoms, 100 k-points, spin-polarised, light settings) on 4 vCPUs (Intel Xeon), summing to 2.6 min.", "r²SCAN single point, 2 runs (12 atoms, 128 k-points, spin-polarised, light settings): 6 to 11 s each on 16 vCPUs.", "r²SCAN relaxation (6 atoms, 243 k-points, 5 steps): 18 s on 4 vCPUs (Intel Xeon).", "r²SCAN single point with band energies (6 atoms, 243 k-points, bands at 111 k-points): 13 s on 4 vCPUs (Intel Xeon).", "Together these used 18 vCPU-minutes."]}}